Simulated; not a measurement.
{"formula": "Sc5Ni2Te", "space_group": "I4/mcm", "property": "magnetic ground state among collinear orders", "method": {"name": "r²SCAN", "program": "dft", "known_error": "On metals of V to Ni other than oxides and halides in our tests, it told rightly whether a magnet has a net moment or is an antiferromagnet in 82 of 96, made strong magnets' net moments 14% too large on average, and gave moments to 13 of 22 that have no magnetic order. Its competing phases and elements may have used any of our builds. Put on one zero, their energies agreed within 0.13 meV per atom in nine of ten, but about one magnetic run in fifty ended in another state."}, "notes": ["The values leave out spin–orbit coupling."], "structure": {"cell": {"a": 6.891, "c": 13.412}, "sites": [["Sc", "4c", 0, 0, 0], ["Sc", "16l", 0.1549, 0.6549, 0.1359], ["Ni", "8h", 0.3646, 0.8646, 0], ["Te", "4a", 0, 0, 0.25]], "relaxed_in": "r²SCAN", "starting_structure": "a calculated one from the Alexandria database"}, "values": {"magnetic_order": "none", "kind_of_order_is_decided_in_this_method": true, "net_moment_μB_per_formula_unit": 0.0}, "ground_state": {"method": "r²SCAN", "program": "dft", "energy_above_hull_meV_per_atom": 11}, "notes_on_the_results": {"notes": ["No lower state came from starting with parallel or opposed spins."]}}